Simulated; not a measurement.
{"material": "amorphous Hf₈₂Zr₁₀La₈ oxide", "nominal_atomic_percent": {"Hf": 27.7, "La": 2.7, "O": 66.22, "Zr": 3.38}, "how_its_cells_were_made": "The learned potential PET-MAD-S 1.6 cooled 6 melts of about 100 atoms (starting temperature 4300 to 4500 K) at 94 to 99 K/ps, with its pressure corrected to DFT's, to 45% of their starting temperature, and then to 300 K in a few ps. VASP, in r²SCAN+rVV10 without spin, then relaxed each glass's atoms and volume at 0 K. Springs kept the hot anions from pairing. So fast a quench leaves more disorder than a real glass has, and the composition may really crystallise or unmix.", "cell": "Number 3 of 6. One cell's values scatter about the glass's.", "atoms_in_the_cell": {"Hf": 28, "La": 2, "O": 65, "Zr": 3}, "structure": {"method": "A learned potential's quench, last relaxed in r²SCAN+rVV10 by our DFT code.", "cubic_cell_side_angstrom": 10.805, "positions_angstrom": {"Hf": [[2.8, 10.46, 7.81], [2.31, 5.78, 2.07], [10.15, 0.99, 2.14], [8.21, 4.1, 5.07], [8.05, 8.57, 1.28], [2.53, 2.72, 2.13], [3.79, 3.56, 5.23], [4.83, 0.59, 2.9], [0.63, 2.52, 9.62], [2.22, 4.93, 7.84], [1.69, 9.63, 4.38], [3.83, 2.38, 10.15], [0.7, 7.74, 6.81], [2.4, 7.74, 9.78], [10.36, 5.58, 9.88], [6.75, 2.56, 1.05], [6.13, 1.16, 6.59], [0.04, 10.09, 9.72], [4.7, 9.03, 5.55], [0.68, 4.64, 4.86], [8.12, 1.06, 9.26], [7.86, 0.28, 4.16], [6.22, 5.75, 3.19], [9.67, 4.37, 1.87], [9.09, 7.46, 4.64], [7.91, 9.22, 7.11], [0.43, 8.3, 1.64], [4.33, 8.18, 2.41]], "La": [[5.15, 5.84, 10.72], [10.49, 1.39, 6.35]], "O": [[1.27, 9.06, 8.27], [6.65, 0.75, 10.7], [8.39, 10.31, 2.19], [9.79, 8.73, 0.2], [9.8, 0.68, 4.14], [6.46, 7.52, 2.09], [8.15, 4.78, 3.19], [2.18, 7.79, 2.78], [7.34, 6.35, 4.92], [5.5, 4.56, 4.63], [0.36, 5.35, 2.88], [0.72, 10.13, 2.61], [9.79, 5.67, 5.3], [4.45, 10.67, 6.73], [1.89, 3.48, 6.08], [2.51, 4.36, 3.61], [3.25, 5.99, 9.22], [10.77, 3.89, 0.2], [6.61, 10.47, 8.29], [1.46, 9.24, 0.11], [7.23, 4.51, 6.74], [4.72, 2.47, 6.49], [2.74, 8.62, 6.08], [6.61, 1.35, 2.75], [4.06, 0.68, 9.24], [10.05, 3.25, 5.08], [6.83, 8.6, 10.44], [1.58, 0.09, 5.9], [1.13, 6.65, 0.53], [9.77, 2.01, 8.47], [3.94, 5.17, 6.6], [5.52, 3.49, 10.05], [3.8, 9.01, 8.95], [1.43, 6.01, 6.18], [7.98, 9.09, 4.94], [6.09, 8.12, 6.78], [5.84, 10.66, 4.7], [4.94, 9.93, 1.44], [3.65, 9.76, 3.73], [7.39, 2.2, 5.11], [2.58, 3.17, 8.86], [9.15, 5.86, 0.74], [0.61, 2.47, 2.59], [3.76, 7.67, 0.49], [4.29, 6.08, 2.36], [2.05, 1.88, 0.32], [2.97, 4.29, 0.9], [7.06, 2.2, 8.02], [8.76, 2.46, 1.92], [8.72, 5.42, 8.91], [10.21, 0.84, 0.02], [6.23, 4.43, 1.6], [1.23, 0.72, 8.67], [3.53, 1.92, 3.77], [0.27, 8.32, 4.86], [8.04, 2.92, 10.31], [4.47, 1.95, 1.34], [0.4, 4.23, 8.52], [9.17, 10.06, 8.63], [8.18, 0.25, 6.35], [9.47, 7.95, 6.83], [0.86, 6.69, 8.64], [9.47, 7.8, 2.67], [5.99, 5.77, 8.51], [5.0, 7.49, 4.3]], "Zr": [[5.82, 5.99, 6.49], [7.24, 4.14, 8.76], [5.44, 9.95, 10.05]]}}, "density": {"method": "The volume that VASP's r²SCAN+rVV10 gave after the learned potential's quench.", "known_error": "It was 4% from the measured density (root mean square) in 45 oxide glasses and dense films.", "g_per_cm3": 8.67}, "thermal_conductivity": {"method": "Calculated by the harmonic theory of Allen and Feldman, in r²SCAN+rVV10 without spin, by our plane-wave PAW DFT code. That relaxed the cell's atoms again at its volume, to 0.003 eV/Å, and found its force constants by perturbation theory, at 500 eV and Γ. They were interpolated to 4×4×4 wavevectors, with the long-ranged forces of the Born charges. A mode's diffusivity sums its couplings to the others by the heat flux, and we gave that sum's delta function a Gaussian's standard deviation of 1.1 meV, which is four spacings of the lower half of the modes. The modes have Bose–Einstein statistics, and the structure is frozen at every temperature. Anharmonicity, the long free paths of sound waves, any electrons' heat and a film's interfaces are left out.", "known_error": "It usually reads low, and it failed its check on films. For about 55 bulk oxide glasses at room temperature, it gave a median 0.8 of the measured value, and 0.65 to 1.1 for eight in ten. About a quarter of those were measured as diffusivities, which we multiplied by our own heat capacities. For 19 oxide and nitride films the median was 0.8 too, but that range was 0.5 to 1.6, and it predicted the changes between one laboratory's films no better than assuming none. In–Zn and In–Ga–Zn oxides read 0.45 to 0.75, and no oxide of Hf or Zr could be checked. Other temperatures are nearly unchecked, and the cold values can be much lower still, as Si₃N₄'s was at 100 K.", "at_300_k_w_per_m_k": 0.807, "along_x_y_and_z_at_300_k_w_per_m_k": [0.812, 0.784, 0.825], "by_temperature_w_per_m_k": {"100 K": 0.4, "150 K": 0.551, "200 K": 0.665, "250 K": 0.748, "300 K": 0.807, "400 K": 0.88, "500 K": 0.921, "600 K": 0.945}}, "dielectric_response": {"method": "Perturbation theory in r²SCAN+rVV10 by our DFT code, on a shifted 2×2×2 mesh, with the ions' part from the harmonic modes at Γ. One soft mode can dominate that part in a cell.", "known_error": "These weren't themselves checked against measurements. In 356 oxide cells both constants were a median 2% above those of a method in VASP, whose static constant erred by about 25% against measured oxides. That one was 1.6 to 1.8 times too high for five of nine films with much La or Zr, and only 0.4 to 0.6 of the four highest measured constants, those of Nb₂O₅, SrTa₂O₆, LaLuO₃ and a bismuth borate.", "electronic_dielectric_constant": 4.31, "static_dielectric_constant": 21.6, "mean_born_charges_e": {"Hf": 4.96, "La": 4.33, "O": -2.51, "Zr": 5.15}}, "run_times": ["r²SCAN+rVV10 relaxation, perturbation theory with a field and Allen–Feldman sums in our DFT code (98 atoms): 727 s on 16 vCPUs (AMD EPYC)."]}